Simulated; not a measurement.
{"formula": "SrCaNF", "space_group": "R3m", "property": "point defect", "of": {"defect": "N vacancy"}, "method": {"name": "DD-RSH-CAM supercell at one k-point, with the atoms held where r²SCAN left them after a search in PBEsol, and corrected for its size", "program": "VASP 6.6.1, with our DFT code for the band gap and the permittivities, and pydefect 0.10.1 for the correction", "known_error": "Seven anion vacancies' levels were 0.2 eV from measured ones on average."}, "notes": ["Charges from +3 to +1 were calculated, in a supercell of 48 atoms whose images lie 9.6 Å apart. There, at one mean-value k-point, away from Γ, VASP relaxed five defect structures with PBEsol, and then, with r²SCAN, the best at each charge that the defect held. A relaxation stops, often at its first step in the second functional, once it is predicted to gain under 4 meV more in the first or 8 meV in the second, and that gain is counted. One that runs out of steps may have up to 50 meV left. The size correction (after Kumagai and Oba) uses a static permittivity of 12 to 22 by axis.", "The remaining notes are on the crystal's structure and ground state.", "The gap in r²SCAN is typically 20 to 30% too narrow, by our tests."], "caution": "Some of these results are doubtful; see the notes after them.", "structure": {"cell": {"a": 3.644, "c": 17.791}, "sites": [["Sr", "3a", 0, 0, 0], ["Ca", "3a", 0, 0, 0.4805], ["N", "3a", 0, 0, 0.7462], ["F", "3a", 0, 0, 0.2378]], "relaxed_in": "r²SCAN", "starting_structure": "a calculated one from the Open Quantum Materials Database"}, "values": {"host_band_gap_eV": 3.71, "stable_charges": [3, 2, 1, 0], "further_charges_may_be_stable": true, "transition_levels": [{"charges": "+3/+2", "above_valence_band_eV": 0.79, "below_conduction_band_eV": 2.92}, {"charges": "+2/+1", "above_valence_band_eV": 1.97, "below_conduction_band_eV": 1.74}, {"charges": "+1/0", "above_valence_band_eV": 3.7, "below_conduction_band_eV": 0.02, "kind": "shallow donor"}]}, "ground_state": {"method": "r²SCAN", "program": "our DFT code", "energy_above_hull_meV_per_atom": 21, "magnetic_order": "none"}, "notes_on_the_results": {"notes": ["VASP then ran DD-RSH-CAM on three of the defect's structures and on the perfect cell, with the atoms held. Those are the states that were stable in r²SCAN or might become so, and the hybrid hasn't tested any other charge. The valence-band top is the perfect cell's highest level, moved by r²SCAN's step from its k-point to the true top, and the gap of 3.7 eV is DD-RSH-CAM's by our DFT code. DD-RSH-CAM's share of exact exchange falls from 100% at short range to 24% at long range, which is the inverse of the crystal's electronic permittivity, and is half way between at 0.4 Å.", "As the Fermi level rises through the gap, the defect's charge goes from +3 to +2, then +1, then 0. (+3/+2) lies 0.79 eV above the valence-band top and 2.92 eV below the conduction-band bottom. (+2/+1) lies 1.97 eV above the valence-band top and 1.74 eV below the conduction-band bottom. (+1/0) is shallow: no supercell had that charge, and a hydrogen-like model with a calculated band mass of 0.43 free-electron masses binds it by roughly 0.018 eV. No negative state was found to be stable in the gap.", "Counting from the valence-band top, the study from r²SCAN's energies, in HSE06's gap of 2.9 eV, has (+3/+2) at 0.35 eV; (+2/+1) at 1.53 eV; (+1/0) shallow, about 0.018 eV from the conduction-band bottom by a hydrogen-like model. That puts (+3/+2) 2.50 eV and (+2/+1) 1.32 eV below HSE06's conduction-band bottom.", "At a charge of +3, its 3 nearest Ca (at first 2.42 Å away) move about 0.3 Å outwards, and its 3 nearest Sr (at first 2.54 Å away) move about 0.2 Å outwards. At a charge of +2, with one unpaired electron and 70% of the atoms' spin on three Sr, two N and three Ca, its 3 nearest Ca (at first 2.42 Å away) move about 0.25 Å outwards, and its 3 nearest Sr (at first 2.54 Å away) move about 0.15 Å outwards. At a charge of +1, its 3 nearest Ca (at first 2.42 Å away) move about 0.15 Å outwards, and its 3 nearest Sr (at first 2.54 Å away) move about 0.1 Å outwards.", "No run was made at a charge of 0, so a deeper state there isn't ruled out. No run was made at a negative charge, since the search stops where PBEsol shows no level of the defect's own for more electrons, so such a state isn't ruled out. No search was made for a distortion that traps its electron on the host's atoms, and one so light is taken to stay free.", "The study in r²SCAN has these doubts, which the hybrid hasn't tested. With the Fermi level at the valence-band top, F on N's site and a distant vacancy of F together cost 1.1 eV less, so there this vacancy may turn into such a pair.", "A shallow level's depth isn't the hybrid's own, since the model takes its mass and permittivity from the study in r²SCAN. In the study in r²SCAN, the last hole at a charge of +3 is bound hardly more deeply, if at all, than one that traps itself in the perfect crystal, which gains 0.49 eV with its self-interaction avoided. So it may belong or pass to the host, and that charge may not be stable. In our tests on seven alkali halides, DD-RSH-CAM's gap was within 0.45 eV of the measured one in five, and 0.8 and 1.3 eV too wide in the two fluorides. So this gap may be too wide, and levels may lie nearer one edge or both than is given."]}, "run_times": {"this_property": ["Our DFT code, r²SCAN DFPT permittivity and Born charges with their ground state (4 atoms, 242 k-points, further k-points of its own for the field's response): 25 s on 4 vCPUs (Intel Xeon).", "Our DFT code, RPA@r²SCAN dielectric matrix at one q-point with its ground state (4 atoms, 16 k-points, 612 empty bands, 150 eV screening cutoff): 19 s on 4 vCPUs (Intel Xeon).", "Our DFT code, DD-RSH-CAM single point (4 atoms, 196 k-points): 19 s on 16 vCPUs (Intel Xeon).", "Our DFT code, DD-RSH-CAM's screened stand-in single point with band energies (4 atoms, 196 k-points, bands at 2 k-points): 31 s on 16 vCPUs (Intel Xeon).", "Our DFT code, r²SCAN single point (4 atoms, 196 k-points): 6 s on 4 vCPUs (Intel Xeon).", "Our DFT code, HSE06 single point with band energies (4 atoms, 196 k-points, bands at 2 k-points): 16 s on 16 vCPUs (AMD EPYC).", "Our DFT code, r²SCAN single point with band energies (4 atoms, 256 k-points, bands at 4 k-points): 6 s on 4 vCPUs (Intel Xeon).", "Our DFT code, r²SCAN DFPT Γ-point phonons, permittivity and Born charges with their ground state (4 atoms, 242 k-points, further k-points of its own for the field's response): 27 s on 4 vCPUs (Intel Xeon).", "pydefect, finite-size charge corrections, 11 runs: 1 to 2 s each on 4 vCPUs, summing to 15 s.", "Its runs, timed or not, include those on the perfect crystal, and the semilocal search for the defect's structures."]}}